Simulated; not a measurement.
{"formula": "Sr2TaWO6", "space_group": "Fm-3m", "property": "refractive index and optical absorption", "method": {"name": "r²SCAN+U by independent particles, moved to HSE06's gap, without excitons, local fields, phonons or spin–orbit coupling", "program": "dft", "known_error": "We have no test on magnets, and in our tests on 54 other crystals with direct gaps over 1.2 eV, it missed the refractive index measured below the gap by 3% on average."}, "notes": ["In a magnet one shift for all transitions is crude, and those within an ion's own shell, which colour many such crystals, are missing. Its magnetic order, with its orbitals, has less symmetry than the given structure, and so adds to any difference between polarisations. Domains, or warmth, would average that part out. If p, d or f levels of W form a band edge, spin–orbit coupling mixes them, which can brighten a weak or forbidden transition, though not one that parity forbids.", "Spin–orbit coupling, which is left out, may change the gap and this spectrum.", "The onsets share the error of HSE06's gap. In our one test on a magnet of a 4d or 5d metal HSE06's gap was about 2 eV wider than the measured one, and in 44 magnetic insulators of 3d metals it missed by 0.7 eV on average.", "The remaining notes are on the crystal's structure and ground state.", "The gap in r²SCAN+U may be too narrow, but a U on Mo or W can also open a gap in a crystal that is really a metal.", "The magnetic orders were compared without spin–orbit coupling, which is strong on W, and can change which is lowest.", "r²SCAN+U can choose the wrong magnetic order, or give one to a crystal that really has none."], "caution": "Some of these results are doubtful; see the notes after them.", "values": {"refractive_index_at_long_wavelengths": 2.52, "electronic_permittivity": 6.35, "refractive_index_at_589_nm": 4.5, "abbe_number": null, "onset_of_direct_absorption_at_1_per_μm_eV": 2.02, "onset_above_band_gap_eV": 1.47, "onset_of_direct_absorption_at_10_per_μm_eV": 2.12, "direct_absorption_at_589_nm_per_μm": 5.5, "efficiency_of_an_ideal_solar_cell_0.5_μm_thick_by_direct_absorption_percent": 3.6}, "structure": {"cell": {"a": 8.1}, "sites": [["Sr", "8c", 0.25, 0.25, 0.25], ["W", "4a", 0, 0, 0], ["Ta", "4b", 0.5, 0.5, 0.5], ["O", "24e", 0.2564, 0, 0]], "relaxed_in": "r²SCAN+U (U = 3 eV on W)", "starting_structure": "a guess, made by putting other elements into a known structure and scaling its cell"}, "ground_state": {"method": "r²SCAN+U", "program": "dft", "energy_above_hull_meV_per_atom": 74, "magnetic_order": "antiferromagnetic"}, "notes_on_the_results": {"notes": ["Every transition is moved down by 0.54 eV, which makes the least direct gap 1.19 eV, as in HSE06. The band gap in HSE06 is 0.55 eV, and without phonons nothing is absorbed between the two.", "The transition across r²SCAN+U's least direct gap is weak: its Kane energy 2|p|²/m is 0.04 eV, as a mean over polarisations. That is summed over the 2 transitions within about 0.03 eV of the lowest. The first transition at that point whose mean Kane energy is 1 eV or more lies 0.95 eV higher.", "Direct absorption that is under 1 per μm, but can still matter in a thick piece, begins at the least direct gap of 1.19 eV.", "The polarisations' onsets lie close together: their spread, from where one reaches 1 per μm to where all do, is 0.07 eV.", "Up to 8 eV, the mean ε₂, smoothed by 0.1 eV, has peaks of 17 at 2.3 eV, 6.5 at 5.7 eV and 5.6 at 6.8 eV.", "Light of 589 nm lies above the direct gap, so the index there is the real part of a complex one, which we haven't tested and which can change fast with the wavelength. The mean index doesn't rise from 656 nm to 486, where it is 3.28 and 1.24, so it has no Abbe number.", "Sunlight (AM1.5G) offers 64.7 mA/cm² above the band gap of 0.55 eV, of which a film 500 nm thick on a mirror, with no reflection at its front, absorbs 15.6 by direct transitions. With only the radiative loss of a perfect absorber with that gap, a film's efficiency would be 3.6%. With so indirect a gap a real film also absorbs with a phonon's help, as silicon does, and could be far more efficient.", "The order of its spins splits polarisations that the given structure makes alike, so the spread of the onsets is unsure, and the birefringence may owe something to that order.", "HSE06 can hold up moments and open a false gap in a compound of a 4d or 5d metal that is really a metal, as many ruthenates and molybdates are.", "The remaining notes are on the crystal's structure and ground state.", "The lowest calculated mixture of competing phases rests on the fitted energy of W, with which that metal's compounds are usually off by 0.1 eV for each of its atoms, and seldom by over 0.3. Alloys and other metal-rich compounds of W are left out in r²SCAN+U, and one of them might lower the mixture."]}, "run_times": {"this_property": ["HSE06 single point with band energies (20 atoms, 32 k-points, bands at 1 k-point, spin-polarised): 24 s on 16 vCPUs (AMD EPYC).", "PBEsol+U single point (20 atoms, 8 k-points, spin-polarised): 7 s on 4 vCPUs (AMD EPYC).", "HSE06 single point (20 atoms, 32 k-points, spin-polarised): 27 s on 16 vCPUs (AMD EPYC).", "r²SCAN+U single point with independent-particle optics (20 atoms, 150 k-points, 75-point k-mesh for the optics, 182 bands, k·p interpolation between the k-points, spin-polarised): 49 s on 16 vCPUs (AMD EPYC).", "r²SCAN+U single point with independent-particle optics (20 atoms, 150 k-points, 1 k-point for the optics, 69 empty bands, spin-polarised): 27 s on 16 vCPUs (AMD EPYC).", "Together these used 34 vCPU-minutes."]}}